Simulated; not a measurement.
{"formula": "AgVF5", "space_group": "C2/c", "property": "effective masses", "method": {"name": "r²SCAN+U without spin–orbit coupling or phonons, as the bare bands' conductivity masses, averaged over each edge's carriers at 300 K", "program": "The DFT code and BoltzTraP2 26.3.1"}, "notes": ["A carrier's mass is the harmonic mean over directions.", "The distance to the next band is the least at one k-point, among the states within 0.1 eV of the edge.", "The moments are held in their order, which a real crystal may have lost at 300 K. Another order, even of nearly the same energy, can halve or double a heavy mass.", "Values are capped at 50 mₑ. A heavier mass is only rough, and the interpolation's noise can make it far too light.", "These masses can depend strongly on the U, and with the same U two codes differed by a quarter in one of our tests. Real carriers in such a crystal may hop as small polarons, which are left out.", "Coordinates of k are in the reciprocal axes of the conventional cell.", "The remaining notes are on the crystal's structure and ground state.", "In our tests on five chlorides and bromides, the gap in r²SCAN with a U was up to 1.5 eV too narrow. We have tested no fluoride, whose gap may be several eV too narrow.", "r²SCAN+U can choose the wrong magnetic order, or give one to a crystal that really has none.", "A U can give moments to a compound with one d electron that really has none, as it does the metal SrVO₃, and VO₂, whose ions really pair."], "caution": "Some of these results are doubtful; see the notes after them.", "values": {"electron_mass_mₑ": 33, "electron_masses_by_direction_mₑ": {"along c": 13, "normal to the bc plane": "over 50", "along b": "over 50"}, "electron_density_of_states_mass_mₑ": 20, "effective_density_of_conduction_states_at_300_K_per_cm3": 2.2e+21, "conduction_bottom_at": "zone-boundary point k = (0.5, 0.5, 0)", "distance_to_the_next_conduction_band_of_its_spin_eV": 0.24, "hole_mass_mₑ": 5.4, "hole_masses_by_direction_mₑ": {"along b": 3.5, "along c": 3.8, "normal to the bc plane": "over 50"}, "hole_density_of_states_mass_mₑ": 10, "effective_density_of_valence_states_at_300_K_per_cm3": 8.5e+20, "valence_top_at": "near k = (0.5, 0.02, 0)", "distance_to_the_next_valence_band_of_its_spin_eV": 0.18}, "structure": {"cell": {"a": 8.879, "b": 6.523, "c": 7.658, "beta": 112.25}, "sites": [["Ag", "4e", 0, 0.4799, 0.25], ["V", "4a", 0, 0, 0], ["F", "4e", 0, 0.0391, 0.25], ["F", "8f", 0.0529, 0.2764, 0.0018], ["F", "8f", 0.2089, 0.0678, 0.5999]], "relaxed_in": "r²SCAN+U (U = 1 eV on V)", "starting_structure": "a calculated one from the Alexandria database"}, "ground_state": {"method": "r²SCAN+U", "program": "dft", "energy_above_hull_meV_per_atom": 0, "magnetic_order": "antiferromagnetic", "kind_of_order_is_decided_in_this_method": false}, "notes_on_the_results": {"notes": ["Electrons, whose edge lies at the zone-boundary point k = (0.5, 0.5, 0): 13.1 mₑ along c, 89 normal to the bc plane and 240 along b, with a harmonic mean of 32.7. Their density-of-states mass, with all bands and valleys, is 19.6 mₑ. At the edge's own wavevector, the next band of its spin lies 0.35 eV higher. Among the states within 0.1 eV of the edge, that vertical distance falls to about 0.24 eV.", "Holes, whose edge lies at a point near k = (0.5, 0.02, 0): 3.49 mₑ along b, 3.82 along c and 250 normal to the bc plane, with a harmonic mean of 5.43. Their density-of-states mass, with all bands and valleys, is 10.4 mₑ. At the edge's own wavevector, the next band of its spin lies 0.40 eV lower. Among the states within 0.1 eV of the edge, that vertical distance falls to about 0.18 eV.", "The gap of these bands, 0.96 eV, is well under HSE06's, 2.53, but HSE06 can overstate the gaps of such compounds, so either may be the nearer.", "The remaining notes are on the crystal's structure and ground state.", "The magnetic order is undecided, since the lowest states are too close to rank with confidence.", "The gap depends on the order: in r²SCAN+U and on the same k-points, another state, with a net moment of 1.0 μB per formula unit, has a gap that is 0.19 eV narrower."], "on_the_method": {"known_error": "We have no test on magnets or on bands as narrow as its electrons' and holes', whose masses depend strongly on the functional and the U, and whose real carriers often hop as small polarons."}}, "run_times": {"this_property": ["r²SCAN+U single point with band energies, 5 runs (14 atoms, 196 k-points, spin-polarised): from 21 s (bands at 1 k-point) to 82 s (bands at 320 k-points) on 16 vCPUs, summing to 3.4 min.", "BoltzTraP2, band interpolation and Boltzmann transport (14 atoms, 12 bands, 411 irreducible k-points): 8 s on 4 vCPUs (AMD EPYC).", "Together these used 55 vCPU-minutes."]}}